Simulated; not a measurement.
{"title": "Selective deposition: binding and first reactions of RuCp₂ [bis(cyclopentadienyl)ruthenium] on amorphous Al₂O₃ with 7.2 F per nm²", "notation": "A star marks what is bound to the surface. Cp is cyclopentadienyl.", "series": [{"series": "Selective deposition: RuCp₂ [bis(cyclopentadienyl)ruthenium] on each surface", "what_changes": "the surface"}, {"series": "Selective deposition: each precursor on amorphous Al₂O₃ with 7.2 F per nm²", "what_changes": "the precursor"}], "method": {"slab": "The slab was cut from a glass that the learned potential PET-MAD-S 1.6 quenched from the melt, and that r²SCAN+rVV10 relaxed to zero stress. Its lower part is held, and carries three split water molecules. That potential placed the water, and annealed the slab, and r²SCAN+rVV10 then chose among several forms. The top's F atoms took the places of the hydroxyls from four split water molecules. For this record DFT relaxed all but the 52 held atoms of the slab's 103 (Al₃₆H₆O₅₃F₈), in a periodic cell of 10.36 by 10.70 Å at 90° (1.11 nm²) that is 32.5 Å high.", "dft": "Plane-wave PAW DFT, with a cutoff of 570 eV (around which the plane waves fade out), the Γ point alone, Gaussian smearing of 0.01 eV and a dipole correction. Each gas is one molecule in a box, at the same cutoff. Structures were converged on r²SCAN+rVV10's own forces, to 0.03 eV/Å unless a doubt says otherwise, by our optimiser, in which a learned potential only chooses the next point. Each energy is then a single point with a search for lower electronic states, magnetic ones included. The values in HSE06-D3(BJ), optB88-vdW, rev-vdW-DF2 and ωB97M-V are such single points on r²SCAN+rVV10's structures, and not those methods' own minima or saddles.", "search_for_poses": "Poses of the whole molecule were proposed by the learned potential PET-MAD-S 1.6.0 and another learned potential, from 240 starts and by brief heating. DFT relaxed 6 of the lowest. The bound state is the lowest that stayed whole, of those and of the reactions' own starts, and a lower one may exist.", "search_for_reactions": "The sorts of reaction were chosen by rule, from the molecule's groups and the face's sites. Each was searched with the potential PET-MAD (PET-MAD-S 1.6, learned from r²SCAN without spin), with D3(BJ) added, from many docked starts at a few sites of each kind and from the lowest poses, by climbing from half-made bonds and by driving them. A second search with a learned potential proposed further paths. DFT followed the likeliest paths of the likeliest sorts, going by their tops and by how firmly their products are held. A product is its own path's, and a lower one may lie at another site. No barrier was searched for between the gas, the bound state and a path's own start. A lower path, or another reaction altogether, may exist.", "warnings": "The optimiser's points go through the program's interface for dynamics, which can warn of a trajectory's energy whenever the search jumps to an unrelated structure. A real change of electronic state at a given structure shows against its single point, and is then listed as a doubt.", "states": "All of these are r²SCAN+rVV10's, unless a key names another method. An atom's number is its place in the cell, and a bonded neighbour is any atom within about 1.3 times the sum of the covalent radii, which at a saddle can be a mere contact. An imaginary wavenumber is from DFT's curvature along a direction that the optimiser's model gave, so its size is a lower limit. A slab's gap and edges are those of the whole thin slab at its k-points, surface states and underside included, so they aren't the material's own. Where a molecule has no bound empty level, its LUMO is a state of its box. The dipole is the whole cell's, and is positive where its positive end is on top. Lists of vibrations hold the other atoms still, and so can give a smaller imaginary one. Positions are those of the molecule and the atoms that hold it, with the vacuum along +z."}, "known_errors": ["This method's transition states missed our check against measurements: r²SCAN+rVV10 put 18 of 19, mostly of small molecules on silicon and metals, lower against the gas than experiments do, and was off by 0.38 eV on average (76% of their mean size, or 3.7 decades in a rate at 250 °C), and rev-vdW-DF2 by 0.30 eV (59%). A second check judged r²SCAN+rVV10's mean errors by pass marks that we fixed beforehand. Its measurements are mostly of small molecules, and its desorptions mostly of weakly bound ones, near 200 K. The 55 free-energy barriers to desorption from metals were 22% off, mostly too high, which passes, but is no better than guessing one value for all (rev-vdW-DF2 was 30% off, mostly too low, and misses). Without Au and Ag r²SCAN+rVV10's error is 32%, which would miss. The 31 on bare oxides and graphite were 18% off, which passes (rev-vdW-DF2 was 29% off, and misses). The 20 prefactors of desorption were 1.5 decades off, mostly too high, which only just passes, but is no better than guessing one value for all. The 16 free-energy barriers to a first reaction on metals were 26% off, mostly too low, which misses (rev-vdW-DF2 was 26% off, mostly too low, and misses). The 14 free-energy barriers to a layer's decomposition on metals were 51% off, mostly too high, which misses, and is no better than guessing one value for all (rev-vdW-DF2 was 50% off, and misses). The worst was four times too high, in a perfect layer that left its fragments no free site, and 3 more layers gave no value. The 10 chances that a precursor reacts at a collision were 4.2 decades off, too high in 8, which misses, and is no better than guessing one value for all (rev-vdW-DF2 was 4.0 decades off, too high in 8, and misses). About half of those references are our estimates from the dose that saturates a face, whereas the calculation is for its best site. The 12 chances that H₂ or CH₄ reacts at a collision with a metal were 1.6 decades off, too high in 12, which passes (rev-vdW-DF2 was 1.0 decades off, too high in 10, and passes). The 43 full layers' densities were 27% off, which misses. On metals the outcome was right for 42 of 43 molecules that react on heating, and 18 of 27 that leave whole, which misses. Another 5 of its slowest cases hadn't ended. No rate was checked for a precursor of Mo, Ru or Hf, on a native oxide, or for any precursor on a layer.", "In r²SCAN+rVV10, 39 bound states moved by 0.02 eV on average (1% of the binding), and by 0.2 eV at most. The tops of 34 fastest reactions moved by 0.11 eV (11% of the barrier): four were lower by 0.1 to 0.5 eV, and three were higher, the worst by 0.8 and 1.2 eV. Once a slower reaction's top fell by 0.5 eV, which made it the fastest. Both searches share their potentials and their rules for sites, so they can miss the same path.", "Outside the rates, energies are electronic ones, extrapolated to no smearing, with no zero-point, thermal or entropy terms and no spin–orbit coupling. They hold for this slab and coverage, and the slab's size wasn't varied for this case.", "The face is one ideal slab, without steps, defects or impurities other than any that its description names, and it carries one such molecule in each cell.", "These are calculated steps on ideal slabs, and no forecast of whether or where a film grows, even where the methods agree. A rule that we built on such steps called 22 of 50 published cases of selective deposition rightly (44%), where always saying “no selectivity” gets 25.", "The fluorinated Al₂O₃ slab isn't in its lowest form. The values here count from the slab as it was prepared, unless they say otherwise."], "doubts": ["This is one patch of 1.1 nm² of one glass, whose sites differ from each other and from other patches'."], "binding": {"value": {"quantity": "adsorption energy, which is negative where it binds. With its sign turned it's the barrier to desorption, if none lies in the way of adsorption", "eV": {"r²SCAN+rVV10": -1.03, "HSE06-D3(BJ)": -1.09, "optB88-vdW": -1.08, "rev-vdW-DF2": -0.9, "ωB97M-V": -1.06}, "agreement": "The slab's 5 methods with dispersion agree on the sign, and span 0.19 eV, or 18% of r²SCAN+rVV10's value."}, "relaxed_poses_above_the_lowest_in_r²SCAN+rVV10_eV": "0.00, 0.14, 0.14, 0.42, 0.44, 0.47. These are the relaxations' own energies, before any search for a lower magnetic state.", "held_by": "1 bond between its C and the face's Al", "shortest_distances_Å": {"its C to the face's Al": 2.44}, "states": {"the surface alone": {"bonded_neighbours_Å": {"Al89": "F71 1.79, O81 1.80, O78 1.88, O90 1.88, O56 1.88"}, "bader_charges_e": {"Al89": 2.6}, "gap_eV": {"r²SCAN+rVV10": 4.51, "HSE06-D3(BJ)": 5.56}, "band_edges_from_the_vacuum_eV": {"r²SCAN+rVV10": {"highest_filled": -8.38, "lowest_empty": -3.87}, "HSE06-D3(BJ)": {"highest_filled": -9.28, "lowest_empty": -3.71}}, "dipole_e_Å": -1.35}, "the free molecule": {"bonded_neighbours_Å": {"Ru104": "10 C at 2.18 to 2.18", "C115": "H120 1.08, C119 1.43, C116 1.43, Ru104 2.18", "C119": "H124 1.08, C115 1.43, C118 1.43, Ru104 2.18"}, "bader_charges_e": {"Ru104": 0.66, "C115": -0.11, "C119": -0.11}, "homo_lumo_gap_eV": {"r²SCAN+rVV10": 4.29, "HSE06-D3(BJ)": 5.16}}, "the bound molecule": {"bonded_neighbours_Å": {"Al89": "F71 1.81, O81 1.82, O90 1.88, O78 1.91, O56 2.06, C119 2.44", "Ru104": "10 C at 2.16 to 2.18", "C115": "H120 1.08, C116 1.43, C119 1.46, Ru104 2.16", "C119": "H124 1.08, C118 1.45, C115 1.46, Ru104 2.18, Al89 2.44"}, "bader_charges_e": {"Al89": 2.59, "Ru104": 0.69, "C115": -0.15, "C119": -0.34, "sum over the atoms from the gas": 0.06}, "gap_eV": {"r²SCAN+rVV10": 2.46, "HSE06-D3(BJ)": 3.41}, "dipole_e_Å": -0.71}}, "vibrations": {"method": "r²SCAN+rVV10, harmonic, with imaginary wavenumbers written as negative", "moving_atoms": "C10H10Ru", "zero_point_energy_less_the_reactants_eV": 0.04, "wavenumbers_per_cm": [3243, 3235, 3233, 3231, 3225, 3218, 3218, 3215, 3205, 3195, 1437, 1435, 1429, 1414, 1380, 1379, 1353, 1336, 1275, 1273, 1123, 1100, 1075, 1073, 1065, 1064, 1019, 1015, 1009, 1000, 934, 913, 905, 900, 879, 862, 858, 849, 848, 833, 830, 826, 820, 817, 609, 607, 600, 593, 472, 465, 407, 401, 383, 342, 174, 164, 91, 70, 63, 40, 30, 21, 19]}, "positions_Å": "O56 8.62 5.90 13.53; F71 9.01 6.73 15.86; O78 6.50 7.06 14.78; O81 6.18 4.65 14.98; Al89 7.66 5.64 15.33; O90 8.72 4.09 15.40; Ru104 6.20 5.91 19.57; C105 6.79 7.22 21.22; C106 7.47 5.97 21.34; C107 6.49 4.94 21.50; C108 5.20 5.56 21.46; C109 5.39 6.96 21.29; H110 7.26 8.18 21.08; H111 8.54 5.82 21.32; H112 6.69 3.89 21.62; H113 4.25 5.05 21.55; H114 4.61 7.71 21.22; C115 6.68 6.81 17.67; C116 5.27 6.58 17.72; C117 5.04 5.17 17.88; C118 6.31 4.51 17.93; C119 7.33 5.52 17.75; H120 7.16 7.77 17.53; H121 4.51 7.34 17.65; H122 4.08 4.69 17.94; H123 6.48 3.45 18.00; H124 8.40 5.36 17.86"}, "reactions": [{"sort": "scission of its Ru–C₅H₅ bond", "equation": "RuCp₂ → Ru(C₅H₅)* + C₅H₅*", "outcome": "All the structures that it had calculated, on any proposed path, were then linked to their near neighbours. The top that is given is the highest structure on the lowest such chain from the whole molecule to a product of this sort, perhaps at another site. That product is the one given on the surface. Any doubts or notes on a saddle or a path are the first search's.", "doubts": ["Its top is the highest structure on the lowest way through all that DFT's search calculated, and may be no true saddle.", "Some of these results are doubtful; see the notes after them."], "values": [{"quantity": "barrier, from the bound molecule to the approximate top", "eV": {"r²SCAN+rVV10": 2.13, "HSE06-D3(BJ)": 2.36, "optB88-vdW": 2.03, "rev-vdW-DF2": 2.13, "ωB97M-V": 2.4}, "agreement": "The slab's 5 methods with dispersion span 0.37 eV, or 17% of r²SCAN+rVV10's value."}, {"quantity": "energy of the approximate top, from the reactants apart", "eV": {"r²SCAN+rVV10": 1.1, "HSE06-D3(BJ)": 1.27, "optB88-vdW": 0.95, "rev-vdW-DF2": 1.23, "ωB97M-V": 1.34}, "agreement": "The slab's 5 methods with dispersion agree on the sign, and span 0.39 eV, or 35% of r²SCAN+rVV10's value."}, {"quantity": "reaction energy with all the products on the surface, from the reactants apart", "eV": {"r²SCAN+rVV10": 0.69, "HSE06-D3(BJ)": 0.77, "optB88-vdW": 0.7, "rev-vdW-DF2": 1.06, "ωB97M-V": 0.67}, "agreement": "The slab's 5 methods with dispersion agree on the sign, and span 0.39 eV, or 57% of r²SCAN+rVV10's value."}], "states": [{"state": "the approximate top", "lengths_Å": {"Ru104–F101": 2.77, "C106–Al75": 1.99, "Ru104–C105": 2.31, "Ru104–C106": 3.08, "Ru104–C107": 3.22, "Ru104–C108": 2.72, "Ru104–C109": 2.17}, "bonded_neighbours_Å": {"Al75": "F100 1.70, F102 1.76, O90 1.73, C106 1.99", "F101": "Al84 1.69", "Ru104": "C116 2.08, C115 2.09, C117 2.11, C109 2.17, C119 2.18, C118 2.19, C105 2.31, F100 2.17", "C105": "H110 1.08, C109 1.42, C106 1.49, Ru104 2.31", "C106": "H111 1.10, C107 1.47, C105 1.49, Al75 1.99", "C107": "H112 1.08, C108 1.37, C106 1.47", "C108": "H113 1.08, C107 1.37, C109 1.45", "C109": "H114 1.08, C105 1.42, C108 1.45, Ru104 2.17"}, "bader_charges_e": {"Al75": 2.54, "F101": -0.9, "Ru104": 0.88, "C105": -0.13, "C106": -0.59, "C107": -0.06, "C108": -0.06, "C109": -0.11}, "gap_eV": {"r²SCAN+rVV10": 2.21, "HSE06-D3(BJ)": 3.34}, "dipole_e_Å": 0.06}, {"state": "the products together on the surface", "bonded_neighbours_Å": {"Al75": "F100 1.71, F102 1.86, O90 1.78, C106 2.18, C107 2.23, C105 2.23, C109 2.30, C108 2.31", "F101": "Al84 1.71, Ru104 2.26", "Ru104": "C117 2.08, C116 2.09, C118 2.09, C115 2.09, C119 2.11, F100 2.14, F101 2.26, O86 2.39", "C105": "H110 1.08, C109 1.42, C106 1.42, Al75 2.23", "C106": "H111 1.08, C105 1.42, C107 1.42, Al75 2.18", "C107": "H112 1.08, C108 1.41, C106 1.42, Al75 2.23", "C108": "H113 1.08, C107 1.41, C109 1.42, Al75 2.31", "C109": "H114 1.08, C108 1.42, C105 1.42, Al75 2.30"}, "bader_charges_e": {"Al75": 2.57, "F101": -0.85, "Ru104": 0.91, "C105": -0.22, "C106": -0.26, "C107": -0.24, "C108": -0.16, "C109": -0.18}, "gap_eV": {"r²SCAN+rVV10": 2.14, "HSE06-D3(BJ)": 3.11}, "dipole_e_Å": -0.57}], "vibrations_at_its_top": {"method": "r²SCAN+rVV10, harmonic, with imaginary wavenumbers written as negative", "moving_atoms": "C10H10F2Ru", "zero_point_energy_less_the_reactants_eV": -0.02, "wavenumbers_per_cm": [3243, 3223, 3220, 3219, 3211, 3198, 3195, 3188, 3166, 3032, 1500, 1448, 1421, 1413, 1384, 1373, 1360, 1296, 1273, 1224, 1120, 1119, 1078, 1072, 1060, 1051, 1014, 1002, 1000, 963, 928, 922, 917, 899, 864, 857, 845, 842, 841, 832, 821, 814, 792, 750, 657, 633, 595, 583, 579, 568, 457, 435, 374, 354, 319, 305, 200, 184, 181, 176, 144, 128, 98, 82, 64, 51, 35, 17, -52]}, "positions_Å": {"the approximate top": "Al75 8.35 4.00 17.14; Al84 7.93 0.43 15.47; O90 8.63 4.24 15.45; F100 7.24 2.83 17.68; F101 7.98 0.05 17.11; F102 7.42 5.50 17.19; Ru104 7.81 1.62 19.39; C105 9.47 3.20 19.72; C106 9.88 3.64 18.36; C107 10.46 2.44 17.75; C108 10.42 1.39 18.64; C109 9.90 1.86 19.91; H110 9.23 3.89 20.51; H111 10.48 4.56 18.31; H112 10.81 2.37 16.73; H113 10.73 0.38 18.43; H114 10.07 1.37 20.86; C115 6.12 1.84 20.60; C116 7.22 1.30 21.35; C117 7.57 0.03 20.77; C118 6.65 -0.22 19.69; C119 5.77 0.87 19.59; H120 5.63 2.78 20.78; H121 7.70 1.77 22.20; H122 8.36 -0.62 21.10; H123 6.71 -1.05 19.01; H124 5.03 1.00 18.81", "the products together on the surface": "Al75 8.89 4.17 17.22; Al84 7.92 0.38 15.45; F101 7.73 0.12 17.13; Ru104 6.11 1.65 17.55; C105 9.92 5.21 18.91; C106 10.71 5.26 17.73; C107 11.10 3.93 17.41; C108 10.56 3.07 18.39; C109 9.82 3.86 19.31; H110 9.44 6.05 19.38; H111 10.96 6.15 17.18; H112 11.68 3.63 16.56; H113 10.61 1.99 18.39; H114 9.23 3.48 20.13; C115 4.13 2.31 17.69; C116 4.93 2.91 18.71; C117 5.48 1.86 19.53; C118 5.01 0.61 18.99; C119 4.18 0.88 17.86; H120 3.62 2.85 16.91; H121 5.12 3.97 18.82; H122 6.15 1.98 20.37; H123 5.30 -0.37 19.34; H124 3.70 0.14 17.24"}, "notes_on_the_results": {"doubts": ["A stretch of that way, between two like minima, has no located saddle, and a higher one may lie there."]}}], "rates": {"about": "Rates are by transition-state theory, from each named method's energies on r²SCAN+rVV10's structures, with a value for each temperature. The spread is the range of the methods' logarithms. rev-vdW-DF2 and optB88-vdW are close kin, so their agreement shows little. Gases are ideal, with their translation, rigid rotation, symmetry number and spin. Calculated vibrations are r²SCAN+rVV10's harmonic ones, of the whole molecule and of the surface's light atoms that it engages. A small imaginary one counts as real, and any under 50 cm⁻¹ is raised to that. Every site is taken to cover 0.2 nm², to match the calculated one, to ignore its neighbours and to trap each molecule that strikes it while it's empty. Desorption follows from that by detailed balance. “At once” marks a constant over kT/h, about 10¹³ s⁻¹, where this theory fails and no spread is given. A reaction's rate is how fast an unreacted site is converted for good, if that were its only reaction. A product can fall back until its by-product leaves, or until a further step uses it up, which is assumed to take a second. Only the time that a site spends unreacted is counted, so a rate can exceed that step's. The rate includes the wait for a molecule, so it can't exceed the collisions, and methods that all reach that limit may still differ on the barrier. Tunnelling, other conformers and a weakly bound molecule's free gliding are left out, so the spread isn't the whole error. These are single steps on an ideal face, and not rates of growth.", "celsius": [150, 250, 350, 450], "gas_pressure_Pa": 10, "log10_collisions_with_a_site_per_second": [4.2, 4.2, 4.1, 4.1], "the_whole_molecule": {"vibrations": "calculated", "entropy_of_adsorption_J_per_mol_K_at_250_C_and_1_bar": -166, "desorption": {"log10_prefactor_per_second_at_250_C": 16.6, "arrhenius_activation_energy_eV_at_250_C": {"r²SCAN+rVV10": 0.91, "rev-vdW-DF2": 0.78, "optB88-vdW": 0.96, "HSE06-D3(BJ)": 0.97, "ωB97M-V": 0.94}, "log10_rate_constant_per_second": {"r²SCAN+rVV10": [5.8, 7.9, 9.3, 10.2], "rev-vdW-DF2": [7.3, 9.1, 10.3, 11.1], "optB88-vdW": [5.2, 7.4, 8.9, 9.9], "HSE06-D3(BJ)": [5.1, 7.3, 8.8, 9.8], "ωB97M-V": [5.4, 7.6, 9.0, 10.0], "spread": [2.2, 1.8, 1.5, 1.3]}}, "log10_share_of_sites_taken_if_it_did_not_react": {"r²SCAN+rVV10": [-1.6, -3.7, -5.1, -6.1], "rev-vdW-DF2": [-3.0, -4.9, -6.1, -7.0], "optB88-vdW": [-1.0, -3.2, -4.7, -5.8], "HSE06-D3(BJ)": [-0.9, -3.1, -4.6, -5.7], "ωB97M-V": [-1.2, -3.4, -4.9, -5.9], "spread": [2.1, 1.8, 1.5, 1.3]}}, "reactions": [{"equation": "RuCp₂ → Ru(C₅H₅)* + C₅H₅*", "note": "An approximate top stands in for its transition state, so its rate is rough. By r²SCAN+rVV10 at 150 °C its product mostly falls back, so its rate rests on the assumed further step, and would be higher if that is quicker.", "vibrations": "calculated", "over_its_transition_state_from_the_bound_molecule": {"log10_prefactor_per_second_at_250_C": 12.7, "arrhenius_activation_energy_eV_at_250_C": {"r²SCAN+rVV10": 2.09, "rev-vdW-DF2": 2.1, "optB88-vdW": 1.99, "HSE06-D3(BJ)": 2.33, "ωB97M-V": 2.37}, "log10_rate_constant_per_second": {"r²SCAN+rVV10": [-12.2, -7.5, -4.2, -1.9], "rev-vdW-DF2": [-12.2, -7.5, -4.2, -1.9], "optB88-vdW": [-11.0, -6.5, -3.4, -1.2], "HSE06-D3(BJ)": [-15.0, -9.7, -6.1, -3.5], "ωB97M-V": [-15.5, -10.1, -6.4, -3.8], "spread": [4.5, 3.6, 3.0, 2.6]}}, "log10_reverse_rate_constant_per_second": {"r²SCAN+rVV10": [8.1, 8.9, 9.5, 9.9], "rev-vdW-DF2": [10.9, 11.2, 11.4, 11.5], "optB88-vdW": [10.0, 10.5, 10.8, 11.0], "HSE06-D3(BJ)": [6.9, 8.0, 8.7, 9.2], "ωB97M-V": [4.8, 6.3, 7.3, 8.0], "spread": [6.1, 4.9, 4.1, 3.5]}, "log10_rate_of_first_reaching_its_product_per_site_per_second": {"r²SCAN+rVV10": [-13.8, -11.2, -9.3, -8.0], "rev-vdW-DF2": [-15.3, -12.4, -10.4, -8.9], "optB88-vdW": [-12.0, -9.7, -8.1, -6.9], "HSE06-D3(BJ)": [-15.9, -12.8, -10.7, -9.2], "ωB97M-V": [-16.7, -13.5, -11.3, -9.7], "spread": [4.7, 3.8, 3.2, 2.8]}, "log10_rate_per_site_per_second": {"r²SCAN+rVV10": [-21.8, -20.0, -18.8, -17.9], "rev-vdW-DF2": [-26.2, -23.6, -21.8, -20.4], "optB88-vdW": [-22.0, -20.1, -18.9, -18.0], "HSE06-D3(BJ)": [-22.8, -20.8, -19.4, -18.4], "ωB97M-V": [-21.5, -19.8, -18.6, -17.7], "spread": [4.7, 3.8, 3.2, 2.7]}}]}, "run_times": ["placing of the adsorbate's starts, by geometry alone: 5 s on 4 vCPUs (AMD EPYC).", "relaxations with a learned potential, and not DFT, 2 runs (124 atoms): 1 to 55 s each on one shared H100.", "anneals by molecular dynamics, and relaxations with a learned potential, and not DFT, 2 runs (124 atoms): 40 to 77 s each on one shared H100.", "search for poses with the learned potential PET-MAD-S 1.6.0 and D3 (124 atoms): 1,904 s on 16 vCPUs (AMD EPYC).", "r²SCAN+rVV10 relaxation, with the learned potential PET-MAD choosing the steps, 11 runs (103 to 124 atoms): 33 to 430 s each on 16 vCPUs (AMD EPYC, Intel Xeon).", "r²SCAN+rVV10 single point, with a search for lower electronic states, 10 runs (103 to 124 atoms): 45 to 178 s each on 16 vCPUs (AMD EPYC, Intel Xeon).", "r²SCAN+rVV10 relaxation of a molecule in the DFT code, with the learned potential PET-MAD choosing the steps (21 atoms): 35 s on 8 vCPUs (AMD EPYC).", "r²SCAN+rVV10 single point of a molecule in the DFT code, with a search for lower electronic states (21 atoms): 46 s on 8 vCPUs (AMD EPYC).", "search for the step's paths with the learned potential PET-MAD and D3(BJ) (124 atoms): 8,425 s on 16 vCPUs (AMD EPYC).", "first guesses at the step's saddles with the learned potential PET-MAD and D3(BJ) (124 atoms): 622 s on 16 vCPUs (AMD EPYC).", "searches for saddles and their ends with a learned potential, and not DFT, 3 runs (124 atoms): 63 to 357 s each on one shared H100.", "turning groups about their bonds, with no energies: 3 s on 4 vCPUs (AMD EPYC).", "checks of the proposed structures with the learned potential PET-MAD and D3(BJ) (124 atoms): 687 s on 8 vCPUs (AMD EPYC).", "r²SCAN+rVV10 search for saddles and their ends in the DFT code, with the learned potential PET-MAD choosing the steps (124 atoms): 3,973 s on 32 vCPUs (AMD EPYC).", "rev-vdW-DF2 single point of a molecule in the DFT code, with a search for lower electronic states (21 atoms): 39 s on 8 vCPUs (AMD EPYC).", "optB88-vdW single point of a molecule in the DFT code, with a search for lower electronic states (21 atoms): 57 s on 8 vCPUs (AMD EPYC).", "HSE06-D3(BJ) single point of a molecule in the DFT code, with a search for lower electronic states (21 atoms): 39 s on 16 vCPUs (AMD EPYC).", "ωB97M-V single point of a molecule in the DFT code, with a search for lower electronic states (21 atoms): 126 s on 16 vCPUs (AMD EPYC).", "rev-vdW-DF2 single point, with a search for lower electronic states, 4 runs (103 to 124 atoms): 32 to 155 s each on 16 vCPUs (AMD EPYC, Intel Xeon).", "optB88-vdW single point, with a search for lower electronic states, 4 runs (103 to 124 atoms): 40 to 119 s each on 16 vCPUs (AMD EPYC, Intel Xeon).", "HSE06-D3(BJ) single point, with a search for lower electronic states (103 atoms): 17 s on one H200.", "ωB97M-V single point, with a search for lower electronic states (103 atoms): 27 s on one H200.", "rev-vdW-DF2 single points on 3 structures in the DFT code, with a search for lower electronic states (124 atoms): 322 s on 16 vCPUs (Intel Xeon).", "optB88-vdW single points on 3 structures in the DFT code, with a search for lower electronic states (124 atoms): 240 s on 16 vCPUs (Intel Xeon).", "HSE06-D3(BJ) single points on 3 structures in the DFT code, with a search for lower electronic states (124 atoms): 1,894 s on 16 vCPUs (Intel Xeon).", "ωB97M-V single points on 3 structures in the DFT code, with a search for lower electronic states (124 atoms): 4,428 s on 16 vCPUs (Intel Xeon).", "r²SCAN+rVV10 force constants by finite differences in the DFT code, 14 runs (103 to 124 atoms): 108 to 1,903 s each on 16 vCPUs (AMD EPYC, Intel Xeon).", "r²SCAN+rVV10 force constants by finite differences in the DFT code (21 atoms): 751 s on 8 vCPUs (AMD EPYC).", "HSE06-D3(BJ) single point, with a search for lower electronic states, 3 runs (124 atoms): 172 to 466 s each on 16 vCPUs (AMD EPYC, Intel Xeon).", "ωB97M-V single point, with a search for lower electronic states, 3 runs (124 atoms): 615 to 1,383 s each on 16 vCPUs (AMD EPYC, Intel Xeon)."]}